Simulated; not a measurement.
{"formula": "Ba2PtGa", "space_group": "R3m", "property": "orbital make-up of the electronic states", "method": {"name": "r²SCAN+rVV10, with Löwdin's projections of the states", "program": "our DFT code", "known_error": "In our tests on 61 crystals, our DFT code and VASP agreed within 0.05 eV on a centre and 1 point on a share nine times in ten, but another choice of orbitals often changes a share by 10 to 60% of itself, and typically moves a centre by 0.1 eV, or by 0.3 for an early metal's d and 0.7 for a metal's p."}, "notes": ["Our DFT code projects the states on free atoms' orbitals, made orthogonal by Löwdin's method, and our own script averages over energy, so counts and shares are approximate.", "A shell's centre is the mean energy of the middle 80% of its filled states, over all its element's atoms, and its marks are the means around their 10% and 90% points. Its count includes its share of the bonds, so a formally empty shell has one too.", "Energies are from the Fermi level, and states are counted down to −12 eV, or −17 for Ba 5p, Ga 4s and Ga 4p. A shell may have gaps between its marks, so its centre is a mean and needn't be a level. Weight in a distant band can pull a mark far out, and the centre too.", "Densities of states are of both spins, and are converged to about 5%, except beside narrow peaks and in dips. Those at the Fermi level are averaged over about 0.1 eV, so beside a steep edge they take in its tail.", "The rest of the states lies in shells that aren't named, such as most elements' outer s, or in no orbital, as between the atoms. Most metals' empty p shells aren't projected on, so their neighbours' counts and shares take in part of that weight.", "The empty d shell of Ba is projected on for the shares, and not for the counts.", "The d shell of Ba is wide enough to take in part of the neighbours' states, so its weight at the Fermi level can be too high.", "These states are calculated without spin–orbit coupling, which would split Ba 5p and Pt 5d."], "caution": "The crystal's structure or ground state is in some doubt; see the notes after the results.", "values": {"filled_shells": {"Ba 5p": {"electrons_per_atom": 6.0, "centre_eV": -14.11, "lower_mark_eV": -14.4, "upper_mark_eV": -13.9}, "Pt 5d": {"electrons_per_atom": 9.2, "centre_eV": -3.18, "lower_mark_eV": -4.1, "upper_mark_eV": -2.3}, "Ga 4s": {"electrons_per_atom": 1.6, "centre_eV": -6.19, "lower_mark_eV": -7.8, "upper_mark_eV": -1.5}, "Ga 4p": {"electrons_per_atom": 2.7, "centre_eV": -2.26, "lower_mark_eV": -6.7, "upper_mark_eV": -0.2}}, "states_at_the_fermi_level_per_eV_per_atom": 0.8, "mean_states_per_eV_per_atom_in_ranges_from_the_fermi_level": {"−1.5 to 0 eV": 0.55, "−0.3 to 0 eV": 0.89, "0 to 0.3 eV": 0.81, "0 to 1.5 eV": 1.07}, "shares_at_the_fermi_level_percent": {"Ba 5d": 50, "Ga 4p": 24, "Pt 5d": 9, "Ga 4s": 2, "the rest": 15}, "states_at_the_fermi_level_per_eV_per_atom_of_its_element": {"Ba 5d": 0.8, "Pt 5d": 0.29, "Ga 4s": 0.063, "Ga 4p": 0.77}}, "structure": {"cell": {"a": 4.483, "c": 25.746}, "sites": [["Ba", "3a", 0, 0, 0], ["Ba", "3a", 0, 0, 0.1649], ["Pt", "3a", 0, 0, 0.4162], ["Ga", "3a", 0, 0, 0.749]], "relaxed_in": "r²SCAN+rVV10", "starting_structure": "a calculated one from the Alexandria database"}, "ground_state": {"method": "r²SCAN+rVV10", "program": "our DFT code", "energy_above_hull_meV_per_atom": 28, "magnetic_order": "ferromagnetic", "kind_of_order_is_decided_in_this_method": false}, "notes_on_the_results": {"notes": ["Within 1.5 eV of the Fermi level the density of states, per eV and atom and averaged over about 0.1 eV, is highest (1.74) at +1.05 eV. Within 1.5 eV of the Fermi level it is lowest (0.17) at −1.35 eV.", "The remaining notes are on the crystal's structure and ground state.", "The magnetic order is undecided, since no order with opposed spins was tried. DFT often gives a metal weak moments that the real one lacks, so this one's may not be real."]}, "run_times": {"this_property": ["Our DFT code, r²SCAN+rVV10 single point with density of states, 2 runs (4 atoms, 9×9×9 k-mesh, 17×17×17 k-mesh for the density of states, spin-polarised): 83 to 84 s each on 16 vCPUs (AMD EPYC).", "Of these, the runs added for the analysis of the shells (methods run: r²SCAN+rVV10) used 22 vCPU-minutes.", "Of these, the runs added for the analysis of the Fermi level (methods run: r²SCAN+rVV10) used 22 vCPU-minutes.", "A calculation may also rest on runs that weren't added for it."]}}